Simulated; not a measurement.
{"formula": "La2N2S", "space_group": "C2/c", "property": "phonon spectrum", "method": {"name": "harmonic phonons by finite displacements in r²SCAN", "program": "The DFT code for the forces and phonopy 4.13 for the interpolation, with our own scripts for the force constants and sums", "known_error": "In our tests of r²SCAN on insulators without moments, the highest optical frequency at Γ, without any longitudinal shift, was typically 1.3% from the measured one (91 crystals) and the entropy at 298 K 1.2% (62), with nine in ten within about 6 and 4%, but one soft polar mode was 30% too low."}, "notes": ["The force constants are from frozen waves at 14 distinct wavevectors, on a superlattice that is at least 13 Å across.", "The LO–TO splitting is from Born charges and ε∞ found by perturbation theory with r²SCAN.", "The sums over the modes are given whether or not the crystal survives to each temperature, and leave out anharmonicity and thermal expansion.", "An instability between the calculated wavevectors could be missed, as could a weak one to a uniform strain.", "The Debye temperature is that of a Debye spectrum with the same mean frequency, and can lie far from the usual one, which rests on the sound waves.", "The dispersion's lines are in the reciprocal axes of the conventional cell, and run from Γ up to the wave that doubles the primitive cell. A point with * is interpolated, which is least sure for the lowest branches, and can make a real mode imaginary. At ζ = 0 the longitudinal modes have their shift for that direction.", "Wavevectors q are in the reciprocal axes of the conventional cell."], "values": {"has_imaginary_modes": false, "highest_frequency_cm-1": 1062, "optical_frequencies_at_gamma_cm-1": [80, 84, 105, 117, 121, 128, 147, 158, 175, 178, 183, 186, 201, 205, 224, 239, 244, 322, 333, 348, 361, 394, 412, 468, 475, 1052, 1060], "frequencies_at_zone_boundary_cm-1": {"q = (1, 0, 0)": [55, 62, 72, 79, 101, 104, 112, 113, 120, 144, 151, 159, 168, 177, 195, 198, 202, 231, 244, 304, 328, 334, 347, 360, 392, 411, 472, 502, 1052, 1060], "q = (0, 0, 1/2)": [61, 61, 73, 73, 101, 101, 119, 119, 130, 130, 155, 155, 187, 187, 191, 191, 218, 218, 245, 245, 349, 349, 394, 394, 399, 399, 480, 480, 1055, 1055], "q = (1/2, 1/2, 1/2)": [71, 79, 84, 91, 106, 117, 121, 122, 141, 150, 170, 188, 190, 191, 211, 213, 234, 247, 260, 261, 281, 286, 332, 334, 429, 430, 485, 487, 1060, 1061], "q = (1, 0, 1/2)": [76, 76, 79, 79, 96, 96, 102, 102, 141, 141, 159, 159, 164, 164, 191, 191, 235, 235, 240, 240, 348, 348, 382, 382, 400, 400, 483, 483, 1054, 1054], "q = (1/2, 1/2, 0)": [81, 84, 87, 93, 105, 109, 128, 131, 146, 155, 165, 168, 198, 204, 205, 213, 235, 238, 250, 250, 290, 291, 341, 342, 426, 428, 485, 487, 1062, 1062]}, "dispersion_cm-1": {"(ζ, 0, 0)": {"ζ = 0": [0, 0, 0, 80, 84, 113, 117, 121, 128, 147, 174, 175, 178, 183, 186, 202, 205, 224, 244, 299, 327, 333, 348, 361, 394, 412, 475, 502, 1052, 1060], "ζ = 1/2": [36, 38, 63, 80, 82, 111, 112, 118, 125, 145, 164, 170, 173, 179, 195, 196, 202, 228, 244, 301, 328, 334, 347, 361, 393, 411, 474, 502, 1052, 1060], "ζ = 1": [55, 62, 72, 79, 101, 104, 112, 113, 120, 144, 151, 159, 168, 177, 195, 198, 202, 231, 244, 304, 328, 334, 347, 360, 392, 411, 472, 502, 1052, 1060]}, "(0, ζ, 0)": {"ζ = 0": [0, 0, 0, 80, 84, 105, 121, 126, 128, 148, 158, 175, 181, 183, 201, 205, 224, 239, 244, 267, 322, 333, 348, 375, 394, 412, 468, 540, 1052, 1060], "ζ = 1/2": [80, 83, 85, 98, 102, 111, 123, 140, 141, 155, 164, 169, 200, 200, 210, 210, 235, 238, 249, 252, 289, 291, 339, 343, 427, 427, 485, 487, 1061, 1062], "ζ = 1": [55, 62, 72, 79, 101, 104, 112, 113, 120, 144, 151, 159, 168, 177, 195, 198, 202, 231, 244, 304, 328, 334, 347, 360, 392, 411, 472, 502, 1052, 1060]}, "(0, 0, ζ)": {"ζ = 0": [0, 0, 0, 80, 84, 109, 117, 121, 128, 147, 175, 176, 178, 183, 186, 204, 205, 224, 244, 257, 333, 348, 361, 394, 412, 423, 475, 482, 1052, 1060], "ζ = 1/4*": [36, 37, 67, 78, 84, 104, 112, 122, 129, 142, 162, 170, 184, 184, 188, 199, 209, 225, 241, 254, 340, 350, 372, 394, 408, 415, 477, 482, 1053, 1058], "ζ = 1/2": [61, 61, 73, 73, 101, 101, 119, 119, 130, 130, 155, 155, 187, 187, 191, 191, 218, 218, 245, 245, 349, 349, 394, 394, 399, 399, 480, 480, 1055, 1055]}}, "density_of_states": {"bin_width_cm-1": 100, "percent_of_modes": [15, 34, 19, 12, 12, 1, 0, 0, 0, 0, 7]}, "mean_frequency_cm-1": 279, "mean_frequency_by_element_cm-1": {"La": 125, "N": 466, "S": 213}, "debye_temperature_of_the_mean_frequency_K": 536, "widest_gap_cm-1": 512, "branch_groups": [{"branches": 26, "range_cm-1": [0, 430], "kinetic_energy_percent": {"La": 46, "N": 31, "S": 23}}, {"branches": 2, "range_cm-1": [468, 540], "kinetic_energy_percent": {"N": 93}}, {"branches": 2, "range_cm-1": [1052, 1062], "kinetic_energy_percent": {"N": 100}}], "zero_point_energy_meV_per_atom": 51.9, "vibrational_free_energy_meV_per_atom": {"50 K": 52, "100 K": 49, "200 K": 35, "298 K": 11, "600 K": -100, "1000 K": -303}, "vibrational_entropy_J_per_K_mol_atoms": {"50 K": 2.4, "100 K": 8.2, "200 K": 18.9, "298 K": 26.8, "600 K": 42.5, "1000 K": 54.8}, "isochoric_heat_capacity_J_per_K_mol_atoms": {"50 K": 5.2, "100 K": 11.9, "200 K": 18.4, "298 K": 21.0, "600 K": 23.6, "1000 K": 24.4}, "isochoric_specific_heat_at_298_K_J_per_g_K": 0.311, "mean_on_site_force_constant_N_per_m": {"La": 159, "N": 245, "S": 89}, "rms_displacement_along_one_axis_at_298_K_Å": {"La": 0.075, "N": 0.087, "S": 0.084}, "rms_displacement_along_one_axis_at_0_K_Å": {"La": 0.034, "N": 0.059, "S": 0.051}, "rms_displacement_by_axis_at_298_K_Å": {"La": {"a": 0.076, "b": 0.077, "c": 0.074}, "N": {"a": 0.091, "b": 0.086, "c": 0.085}, "S": {"a": 0.08, "b": 0.088, "c": 0.084}}}, "structure": {"cell": {"a": 13.891, "b": 4.204, "c": 6.689, "beta": 101.44}, "sites": [["La", "8f", 0.1432, 0.2147, 0.146], ["N", "8f", 0.221, 0.366, 0.5303], ["S", "4e", 0, 0.7248, 0.25]], "relaxed_in": "r²SCAN", "starting_structure": "a calculated one from the Alexandria database"}, "ground_state": {"method": "r²SCAN", "program": "dft", "energy_above_hull_meV_per_atom": 0, "magnetic_order": "none"}, "notes_on_the_results": {"notes": ["The optical frequencies at Γ are without the shift of the longitudinal modes, which takes none above the highest.", "The zone's boundary is listed only where a wave doubles the cell. The softest mode there has 93% of its kinetic energy on La, and moves the atoms mostly along b. La moves furthest.", "The remaining notes are on the crystal's structure and ground state.", "At its size, the gap in r²SCAN is typically 20 to 40% too narrow, by our tests, and can be under half the real one."]}, "run_times": {"this_property": ["r²SCAN single point (10 atoms, 288 k-points): 30 s on 4 vCPUs (AMD EPYC).", "r²SCAN single point, 40 runs: from 18 s (10 atoms, 288 k-points) to 46 s (20 atoms, 144 k-points) on 16 vCPUs (AMD EPYC), summing to 21 min.", "r²SCAN single point, 124 runs: from 17 s (20 atoms, 144 k-points) to 3.0 min (40 atoms, 72 k-points) on 16 vCPUs, summing to 2.7 h.", "r²SCAN DFPT permittivity and Born charges with their ground state (10 atoms, 128 k-points, further k-points of its own for the field's response): 42 s on 16 vCPUs (AMD EPYC).", "phonopy, phonon spectrum and thermal properties from given force constants (10 atoms): 4 s on 4 vCPUs (AMD EPYC).", "phonopy, phonon density of states from given force constants (10 atoms): 3 s on 4 vCPUs (AMD EPYC).", "phonopy, phonon dispersion from given force constants (10 atoms): 3 s on 4 vCPUs (AMD EPYC).", "Together these used 48 vCPU-hours."]}}